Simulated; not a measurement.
{"formula": "Sr5Ag2N", "space_group": "Fmmm", "property": "one free layer's structure and bands, and the energy to peel it off the crystal", "method": {"name": "r²SCAN+rVV10", "program": "dft", "known_error": "In our tests its exfoliation energies lay within the wide scatter of measurements for three crystals and 35% under the one measurement for a fourth, and of gapless layers only graphene has been compared, whose work function it put 0.3 eV too low."}, "notes": ["The layer's values leave out spin–orbit coupling.", "The layer was relaxed with about 14 Å of vacuum between its images, keeping its symmetry, and wasn't tested for distortions or unstable vibrations. Its cell is converged to about 0.3% by its stress, with any steps made between relaxations in fixed cells.", "The space group and the ground state are the bulk crystal's, as are the sizes of the errors in the later notes, though their warnings about the method hold for the layer too."], "caution": "Some of these results are doubtful; see the notes after them.", "values": {"exfoliation_energy_meV_per_Å2": 43.0, "exfoliation_energy_meV_per_atom": 215, "exfoliation_energy_from_a_better_stacking_meV_per_Å2": 43.2, "layer_band_gap_eV": 0.0, "layer_states_at_fermi_level_per_eV_per_atom": 0.68, "layer_work_function_eV": 2.74, "layer_magnetic_order": "none", "layer_thickness_between_outermost_nuclei_Å": 3.68, "layer_strain_when_freed_percent": {"least": -3.2, "greatest": 0.7}, "layer_spacing_in_the_crystal_Å": 6.78, "shortest_contact_between_layers_Å": 4.11}, "structure": {"free_layer": {"layer_group_in_its_standard_setting": "cmmm", "cell": {"a": 5.066, "b": 8.126, "gamma": 108.16}, "columns": ["element", "x", "y", "height_Å"], "atoms": [["Sr", 0.3772, 0.7544, -1.838], ["Sr", 0.6228, 0.2455, -1.838], ["Sr", 0.0, 0.0, 0.0], ["Sr", 0.3772, 0.7544, 1.838], ["Sr", 0.6228, 0.2455, 1.838], ["Ag", 0.2083, 0.4166, 0.0], ["Ag", 0.7917, 0.5834, 0.0], ["N", 0.5, 0.0, 0.0]], "relaxed_in": "r²SCAN+rVV10"}, "bulk_crystal": {"cell": {"a": 5.234, "b": 13.559, "c": 15.337}, "sites": [["Sr", "4a", 0, 0, 0], ["Sr", "16m", 0, 0.1334, 0.3784], ["Ag", "8i", 0, 0, 0.2084], ["N", "4b", 0, 0, 0.5]], "relaxed_in": "r²SCAN+rVV10", "starting_structure": "a calculated one from the Alexandria database"}}, "ground_state": {"method": "r²SCAN+rVV10", "program": "dft", "energy_above_hull_meV_per_atom": 74, "magnetic_order": "none"}, "notes_on_the_results": {"notes": ["Those differ slightly, which adds to the error of any difference between the runs, and can by itself fail a check.", "By an estimate from runs of rigid layers, the crystal would gain 0.3 meV/Å² by sliding its layers to another stacking.", "The shortest contact between the crystal's layers is Sr–Sr, which may be partly a chemical bond, unlike those in the van der Waals crystals of our tests."]}, "run_times": {"this_property": ["r²SCAN+rVV10 single point, 31 runs (8 atoms, 1,210 k-points): 25 to 69 s each on 16 vCPUs (AMD EPYC), summing to 24 min.", "r²SCAN+rVV10 single point, 4 runs (8 atoms, 121 k-points, cell with vacuum): from 19 s to 2.9 min (spin-polarised) on 16 vCPUs (AMD EPYC), summing to 6.5 min.", "r²SCAN+rVV10 relaxation in a fixed cell, 6 runs (8 atoms, 121 k-points, cell with vacuum): from 41 s (2 steps) to 72 s (4 steps) on 16 vCPUs (AMD EPYC), summing to 6.1 min.", "r²SCAN+rVV10 single point with band energies (8 atoms, 121 k-points, bands at 84 k-points, cell with vacuum): 33 s on 16 vCPUs (AMD EPYC).", "Together these used 10 vCPU-hours."]}}